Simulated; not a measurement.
{"formula": "Mg3CdSe4", "space_group": "P-43m", "property": "second-order optical susceptibility", "method": {"name": "r²SCAN perturbation theory to third order, for the electrons at low frequency with the ions held, on the structure from r²SCAN+rVV10", "program": "The DFT code, with our own scripts for the figures over directions", "known_error": "In our tests on 17 crystals with gaps over 1.5 eV in r²SCAN, a main entry was typically 15% from the one measured with infrared light and at worst 3 times it, in NaNO₂, and small entries were far rougher."}, "notes": ["The response has local fields but no excitons, and keeps r²SCAN's own gap, which is about 2.7 eV on its k-mesh, though a mesh can miss the band edges.", "d is half of χ⁽²⁾, in Voigt's notation with x, y and z along a, b and c. Symmetry, and Kleinman's at low frequency, gives the entries that aren't listed, and all change sign in the inverted crystal.", "A powder's d is Kurtz and Perry's root mean square over orientations, which ignores phase matching. The largest d is a size, without its sign.", "A direction in square brackets is a lattice vector's.", "The remaining notes are on the crystal's structure and ground state.", "The gap in r²SCAN+rVV10 is typically 20 to 30% too narrow, by our tests."], "structure": {"cell": {"a": 5.97}, "sites": [["Mg", "3c", 0, 0.5, 0.5], ["Cd", "1a", 0, 0, 0], ["Se", "4e", 0.2556, 0.2556, 0.2556]], "relaxed_in": "r²SCAN+rVV10", "starting_structure": "a calculated one, made by putting other elements into a structure from the Materials Project or the Crystallography Open Database and relaxing it with the learned potential PET-OMat"}, "values": {"powder_d_pm_per_V": 6.07, "largest_d_with_pump_and_harmonic_polarised_alike_pm_per_V": 8.29, "light_polarised_for_that_d": "along [111]", "d_pm_per_V": {"d14": 7.18}, "refractive_index": 2.166, "miller_ratio_pm_per_V": 0.121}, "ground_state": {"method": "r²SCAN+rVV10", "program": "dft", "energy_above_hull_meV_per_atom": 19, "magnetic_order": "none"}, "notes_on_the_results": {"notes": ["Miller's ratio is the powder's d over the cube of the mean linear susceptibility. The run bounds its own numerical error at 0.01 pm/V in an entry of d."]}, "run_times": {"this_property": ["r²SCAN DFPT Raman tensors and χ⁽²⁾ with their ground state (8 atoms, 4×4×4 k-mesh, 6×6×6 k-mesh for the density and further k-points of its own for the field's response): 2.5 min on 16 vCPUs (AMD EPYC)."]}}